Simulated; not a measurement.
{"material": "amorphous SiO₂/largely crystalline HfO₂ with an oxide layer of 75% Pm and 25% Eu", "family": "dipole layers between amorphous silica and largely crystalline hafnia", "design": {"dopant": "Eu", "codopant": "Pm", "share": 75}, "added_cations_1e14_per_cm2": {"Eu": 1.81, "Pm": 5.44}, "method": "Learned potentials made this structure. NEP89 quenched the two films, and PET-MAD relaxed them, and then, with every mass set to 25 u, melted the middle of the stack at 5000 K, held it at 3200 K for 4.5 ps, cooled it to 1400 K in 9 ps and then to 100 K, and relaxed it. r²SCAN in VASP at 420 eV (PAW, Γ point, dipole correction) then relaxed it for up to 12 steps, towards 0.12 eV/Å. Atoms tagged 0 stayed where the potentials put them, and those tagged 2 moved as one body. A threshold shift is the vacuum step of a blank, which is the same stack with a layer of HfO₂, less this stack's. The learned potential is poor for open 4f shells, so it melted Y in place of Eu, and only the DFT relaxation tells the two apart. There Eu is trivalent, with its 4f electrons held in the core, so their levels are left out of the gap. The learned potential is poor for open 4f shells, so it melted La in place of Pm, and only the DFT relaxation tells the two apart. There Pm is trivalent, with its 4f electrons held in the core, so their levels are left out of the gap. Our DFT code has no PAW file of Eu, Gd or Yb with 4f in the core, so VASP calculated these cells. The undoped ones are our DFT code's.", "check_against_measurements": "This method missed its check: for six elements, differences between mean shifts were 0.32 V off, where 0.25 was allowed and predicting no change gives 0.44. That supports a large change's direction, and not its size. The other quantities are unchecked. No measured shift was compared for Eu. No measured shift was compared for Pm.", "limits": "There is no silicon channel, gate metal or fixed charge, and the layer was put at the interface by hand. The potentials have no explicit long-range electrostatics. PET-MAD's energies favour large dipoles more than r²SCAN's do, so it probably exaggerates differences between layers. The slab's free faces can set its gap. The melt's height is fixed by an assumed volume for each oxide, which the added thickness mostly repeats.", "note": "This is one small glass. Its step scatters from glass to glass by 0.6 to 1.2 V, depending on the layer, so only the mean of many is a prediction. A state's shares are of its weight inside VASP's PAW spheres, and another division would give other shares.", "caution": "Some of these results are doubtful; see the notes after them.", "zero_of_the_shifts": "The blank only adds HfO₂ to HfO₂, which should shift nothing, yet its vacuum step lies 0.26 ± 0.05 V from that of the stack with no layer, for an unknown cause. So the zero of these shifts is unsure by about that much, and those from the blank were mostly more negative than the measured ones.", "threshold_shift_of_all_cells_V": {"mean": -0.5, "standard_error": 0.063, "cells": 128, "mean_from_the_stack_with_no_layer": -0.236}, "r2SCAN": {"vacuum_step_hafnia_less_silica_eV": -0.311, "slab_gap_eV": 3.707, "highest_filled_state_shares": {"O": 0.83, "Si": 0.0, "Hf": 0.05, "Pm": 0.1, "Eu": 0.02}, "lowest_empty_state_shares": {"O": 0.21, "Si": 0.08, "Hf": 0.0, "Pm": 0.71, "Eu": 0.01}, "threshold_shift_V": -1.519, "largest_force_left_eV_per_angstrom": 0.369, "dopants": {"Eu": {"effective_coordination_number": 5.67, "oxygen_bond_angstrom": 2.318, "share_of_its_oxygens_on_Si": 0.5, "share_of_its_oxygens_on_Hf": 0.42}, "Pm": {"effective_coordination_number": 5.62, "oxygen_bond_angstrom": 2.378, "share_of_its_oxygens_on_Si": 0.7, "share_of_its_oxygens_on_Hf": 0.33}}, "Si_O_Si_bridges": 38, "oxygens_on_one_Si": 20, "O_O_bonds": 0}, "structure_from_the_learned_potentials": {"cell_angstrom": [10.5, 10.5, 29.0], "elements": "O O Si O O Si O O O O Si Si O Si O O Si Si Si O Si O O O Si Si O O O O Si Si O O O O Si O O O O O Si O Si Si O Si O O O O Si O O O O O O O O Si O Si Si Si O O Si O O O O O Hf O O O O O O Hf Hf Hf Hf O Hf Hf O O O O O O O Hf O Hf O O O O O O Hf O Hf Hf O O Hf O Hf O O O O O Hf Hf Hf O O Hf O O O Hf O O O Hf Hf O O Hf O O O O Hf Hf O O Pm Eu O Pm O Pm O O Pm O Pm O O O Eu O O O O Pm", "tags": "10011100110111100111001010010100011010000001010000110001011001111111010121122121211112211111222221211221122211222122111111112222111221221211222211111111111111111111", "positions_angstrom": [[10.185, 5.954, 10.616], [4.109, 6.675, 7.246], [1.584, 4.051, 7.769], [3.95, 0.614, 12.934], [9.591, 0.65, 11.072], [10.496, 4.383, 10.269], [2.352, 7.379, 5.493], [8.678, 5.124, 7.386], [4.895, 3.171, 13.054], [9.11, 3.758, 9.527], [1.629, 8.667, 6.213], [6.215, 7.076, 14.433], [4.853, 7.627, 15.095], [2.267, 8.352, 9.335], [7.578, 9.748, 9.832], [1.655, 8.47, 7.84], [7.398, 9.168, 8.302], [6.89, 6.339, 17.122], [3.705, 2.084, 13.604], [5.959, 5.672, 13.612], [3.836, 0.393, 6.071], [2.869, 3.189, 7.301], [6.268, 10.232, 14.899], [0.127, 3.354, 7.605], [7.377, 9.731, 13.891], [7.943, 5.652, 6.022], [7.91, 9.407, 5.202], [10.333, 7.653, 12.739], [6.96, 10.434, 7.382], [4.47, 1.454, 10.052], [5.672, 6.67, 7.666], [6.789, 10.482, 5.761], [5.194, 10.15, 5.521], [3.272, 9.631, 9.634], [3.425, 5.024, 14.211], [5.534, 3.272, 6.427], [2.918, 1.077, 16.38], [0.074, 8.82, 5.725], [6.182, 8.06, 8.361], [6.534, 6.389, 6.334], [7.602, 4.289, 5.15], [2.514, 9.981, 5.819], [3.943, 3.288, 6.072], [7.126, 1.774, 10.535], [9.007, 8.393, 5.928], [8.044, 0.495, 10.917], [3.984, 0.674, 7.676], [2.973, 6.073, 6.24], [8.116, 2.613, 7.053], [3.692, 1.853, 5.317], [10.351, 5.974, 16.527], [1.409, 4.37, 9.381], [9.042, 3.619, 7.901], [3.614, 4.779, 5.418], [7.008, 1.477, 5.117], [3.195, 7.049, 9.74], [8.846, 6.849, 5.375], [1.908, 6.318, 11.882], [3.996, 7.959, 12.068], [8.65, 8.45, 7.526], [5.913, 5.393, 8.634], [3.288, 0.771, 9.162], [2.301, 2.656, 13.05], [0.491, 7.127, 11.415], [4.648, 4.794, 13.231], [3.419, 6.651, 11.317], [3.78, 1.124, 17.777], [4.312, 5.282, 11.614], [7.038, 2.917, 5.887], [1.027, 8.31, 10.396], [1.665, 5.462, 6.991], [1.868, 1.304, 9.618], [0.508, 6.037, 23.877], [1.232, 0.28, 19.146], [3.222, 4.214, 19.655], [8.148, 7.778, 21.868], [5.428, 0.783, 22.063], [9.619, 5.782, 20.209], [8.193, 2.526, 23.822], [9.909, 2.55, 15.22], [0.503, 2.537, 23.882], [3.042, 7.693, 19.616], [3.044, 0.913, 19.741], [0.065, 6.136, 18.453], [0.164, 2.156, 18.679], [0.501, 9.54, 23.883], [6.9, 4.278, 23.45], [7.687, 7.991, 19.758], [9.182, 7.774, 18.359], [3.798, 9.547, 20.123], [1.354, 1.44, 16.62], [2.009, 5.553, 18.642], [8.148, 4.276, 21.864], [8.193, 9.523, 23.828], [5.428, 4.283, 22.06], [1.65, 7.788, 23.454], [0.178, 0.785, 22.066], [5.884, 2.858, 17.556], [2.898, 7.794, 21.867], [4.074, 3.832, 17.911], [4.254, 2.477, 20.269], [8.148, 0.775, 21.87], [5.428, 7.786, 22.062], [8.06, 5.398, 17.772], [9.068, 4.171, 16.075], [0.176, 7.788, 22.067], [4.312, 2.533, 22.349], [6.899, 7.778, 23.453], [9.452, 5.188, 14.361], [6.615, 7.704, 17.927], [1.648, 0.788, 23.457], [8.198, 6.022, 23.823], [9.564, 2.532, 22.351], [6.485, 0.972, 17.861], [5.752, 2.531, 23.877], [2.944, 9.539, 23.827], [6.902, 2.967, 19.276], [9.339, 2.414, 20.182], [8.0, 4.593, 19.786], [10.384, 9.42, 18.414], [10.372, 0.57, 15.254], [10.067, 3.893, 17.956], [0.119, 9.348, 16.381], [7.764, 0.848, 19.538], [2.899, 4.286, 21.864], [2.949, 6.038, 23.818], [2.946, 2.541, 23.826], [9.566, 6.032, 22.351], [1.804, 2.729, 19.625], [1.125, 7.912, 19.062], [7.26, 3.321, 16.248], [9.562, 9.535, 22.354], [6.897, 0.778, 23.454], [9.204, 9.608, 20.172], [5.755, 6.031, 23.874], [4.316, 6.034, 22.345], [1.592, 7.03, 14.841], [0.178, 4.282, 22.066], [6.911, 6.121, 20.109], [6.67, 9.676, 19.721], [1.653, 4.285, 23.452], [4.311, 9.535, 22.352], [5.75, 9.531, 23.88], [2.899, 0.792, 21.87], [5.349, 9.545, 17.046], [9.863, 7.45, 14.95], [8.878, 9.801, 14.467], [3.426, 5.928, 16.519], [3.186, 10.072, 15.867], [2.641, 8.795, 14.081], [7.321, 10.439, 12.347], [0.999, 0.223, 13.716], [5.124, 9.975, 11.391], [5.627, 5.422, 16.856], [5.765, 3.485, 10.026], [4.031, 6.031, 20.246], [9.255, 0.726, 18.078], [3.758, 7.833, 17.817], [0.987, 1.41, 11.665], [7.412, 6.85, 15.593], [6.956, 8.164, 13.445], [3.68, 2.063, 15.26], [0.245, 3.528, 11.599], [1.035, 4.635, 13.672]]}, "structure_after_r2SCAN": {"cell_angstrom": [10.5, 10.5, 29.0], "elements": "O O Si O O Si O O O O Si Si O Si O O Si Si Si O Si O O O Si Si O O O O Si Si O O O O Si O O O O O Si O Si Si O Si O O O O Si O O O O O O O O Si O Si Si Si O O Si O O O O O Hf O O O O O O Hf Hf Hf Hf O Hf Hf O O O O O O O Hf O Hf O O O O O O Hf O Hf Hf O O Hf O Hf O O O O O Hf Hf Hf O O Hf O O O Hf O O O Hf Hf O O Hf O O O O Hf Hf O O Pm Eu O Pm O Pm O O Pm O Pm O O O Eu O O O O Pm", "tags": "10011100110111100111001010010100011010000001010000110001011001111111010121122121211112211111222221211221122211222122111111112222111221221211222211111111111111111111", "positions_angstrom": [[10.179, 6.032, 10.519], [4.109, 6.675, 7.246], [1.584, 4.051, 7.769], [4.206, 0.501, 12.611], [9.589, 0.686, 10.846], [10.514, 4.447, 10.263], [2.352, 7.379, 5.493], [8.678, 5.124, 7.386], [5.176, 3.138, 12.57], [9.169, 3.81, 9.518], [1.629, 8.667, 6.213], [6.338, 7.174, 13.879], [4.976, 7.654, 14.594], [2.301, 8.366, 9.305], [7.496, 9.787, 9.816], [1.655, 8.47, 7.84], [7.398, 9.168, 8.302], [7.237, 6.265, 16.404], [3.994, 2.01, 13.164], [6.129, 5.754, 13.056], [3.836, 0.393, 6.071], [2.869, 3.189, 7.301], [6.46, 10.212, 14.736], [0.127, 3.354, 7.605], [7.474, 9.874, 13.571], [7.943, 5.652, 6.022], [7.91, 9.407, 5.202], [10.451, 7.688, 12.689], [6.96, 10.434, 7.382], [4.59, 1.384, 10.024], [5.672, 6.67, 7.666], [6.789, 10.482, 5.761], [5.194, 10.15, 5.521], [3.357, 9.597, 9.623], [3.679, 4.871, 13.87], [5.534, 3.272, 6.427], [3.33, 0.987, 15.88], [0.074, 8.82, 5.725], [6.182, 8.06, 8.361], [6.534, 6.389, 6.334], [7.602, 4.289, 5.15], [2.514, 9.981, 5.819], [3.943, 3.288, 6.072], [7.28, 1.959, 10.133], [9.007, 8.393, 5.928], [8.033, 0.671, 10.717], [3.984, 0.674, 7.676], [2.973, 6.073, 6.24], [8.116, 2.613, 7.053], [3.692, 1.853, 5.317], [11.118, 5.225, 15.946], [1.432, 4.384, 9.375], [9.042, 3.619, 7.901], [3.614, 4.779, 5.418], [7.008, 1.477, 5.117], [3.16, 7.004, 9.588], [8.846, 6.849, 5.375], [1.932, 6.222, 11.758], [4.02, 7.859, 11.89], [8.65, 8.45, 7.526], [5.913, 5.393, 8.634], [3.38, 0.74, 9.174], [2.581, 2.641, 12.714], [0.546, 7.123, 11.355], [4.864, 4.753, 12.839], [3.416, 6.564, 11.13], [4.33, 1.003, 17.212], [4.337, 5.205, 11.291], [7.038, 2.917, 5.887], [1.102, 8.344, 10.4], [1.665, 5.462, 6.991], [1.939, 1.297, 9.484], [1.118, 5.737, 23.211], [1.763, 0.035, 18.528], [3.789, 3.958, 19.04], [8.758, 7.478, 21.202], [6.037, 0.483, 21.397], [10.13, 5.623, 19.538], [8.802, 2.226, 23.156], [10.358, 2.427, 14.701], [1.112, 2.237, 23.216], [3.547, 7.398, 19.037], [3.548, 0.646, 19.147], [0.624, 5.827, 17.816], [0.679, 1.914, 18.052], [1.11, 9.24, 23.217], [7.51, 3.978, 22.784], [8.317, 7.589, 19.089], [9.813, 7.469, 17.426], [4.34, 9.282, 19.426], [1.779, 1.406, 16.186], [2.54, 5.298, 18.104], [8.758, 3.976, 21.198], [8.802, 9.223, 23.162], [6.037, 3.983, 21.394], [2.26, 7.488, 22.788], [0.787, 0.485, 21.4], [6.269, 2.333, 17.198], [3.508, 7.494, 21.201], [4.706, 3.687, 17.342], [4.814, 2.192, 19.6], [8.758, 0.475, 21.204], [6.037, 7.486, 21.396], [8.431, 5.279, 16.944], [9.291, 3.871, 15.602], [0.785, 7.488, 21.401], [4.922, 2.234, 21.683], [7.508, 7.478, 22.786], [9.524, 5.056, 14.073], [7.083, 7.551, 17.38], [2.258, 0.488, 22.791], [8.807, 5.722, 23.157], [10.173, 2.232, 21.685], [6.92, 0.468, 17.557], [6.361, 2.231, 23.211], [3.553, 9.239, 23.161], [7.471, 2.601, 18.773], [9.932, 2.025, 19.595], [8.601, 4.219, 19.102], [10.985, 9.152, 17.78], [10.607, 0.408, 14.853], [10.228, 3.66, 17.623], [0.678, 9.177, 15.745], [8.342, 0.438, 19.023], [3.508, 3.986, 21.198], [3.558, 5.738, 23.152], [3.556, 2.241, 23.159], [10.175, 5.732, 21.684], [2.34, 2.485, 18.957], [1.64, 7.626, 18.444], [7.557, 2.877, 15.864], [10.171, 9.235, 21.688], [7.507, 0.478, 22.788], [9.849, 9.238, 19.474], [6.364, 5.732, 23.208], [4.925, 5.735, 21.679], [1.923, 6.827, 14.549], [0.787, 3.983, 21.4], [7.512, 5.769, 19.407], [7.35, 9.251, 19.418], [2.263, 3.985, 22.786], [4.921, 9.235, 21.686], [6.36, 9.231, 23.214], [3.508, 0.492, 21.204], [5.591, 9.279, 16.595], [10.12, 7.194, 14.818], [9.011, 9.923, 14.07], [3.808, 5.75, 16.004], [3.505, 9.945, 15.485], [2.742, 8.697, 13.833], [7.266, 10.771, 12.158], [1.264, 0.096, 13.352], [5.281, 9.708, 11.219], [5.975, 5.455, 15.949], [5.693, 3.434, 9.92], [4.601, 5.759, 19.609], [9.815, 0.45, 17.407], [4.198, 7.577, 17.248], [1.019, 1.434, 11.484], [7.635, 7.056, 14.931], [6.896, 8.403, 12.884], [4.06, 1.995, 14.808], [0.304, 3.633, 11.613], [1.302, 4.496, 13.598]]}, "notes_on_the_results": {"known_limit": "Where our DFT code holds a lanthanide's 4f shell in the core, it uses pslibrary's PAW files with an added f projector. That projector was set by agreement with VASP, so a repeat in VASP isn't wholly independent. "}, "run_times": ["melt and quench of 2 cells with the learned potential PET-MAD, 64 runs (164 atoms): 1,916 to 7,999 s each on 4 vCPUs (AMD EPYC, Intel Xeon).", "r²SCAN relaxation in VASP, 128 runs (164 atoms): 861 to 7,116 s each on 16 vCPUs (AMD EPYC, Intel Xeon).", "HSE06 single point in VASP, 4 runs (164 atoms): 1,146 to 2,007 s each on 16 vCPUs (AMD EPYC)."]}